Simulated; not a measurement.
{"formula": "AlVO4", "space_group": "P-1", "property": "spin–orbit splittings at the band edges", "method": {"name": "r²SCAN with spin–orbit coupling", "program": "dft", "known_error": "In our tests on 11 semiconductors with no atom heavier than tellurium, r²SCAN's split-off energies were typically 5% under the measured ones (in Carrier and Wei, arXiv:cond-mat/0403409), while its gaps are usually too narrow, and its spin splittings have had only one test against measurement (Sakano et al., arXiv:1205.3005)."}, "notes": ["The bands, and so the gap, were made self-consistent with spin–orbit coupling, with no atom moved.", "The crystal has an inversion, which with time reversal keeps every level twofold, so no band's spins are split.", "Coordinates of k are in the reciprocal axes of the conventional cell.", "The remaining notes are on the crystal's structure and ground state.", "In our tests on thirteen oxides of pentavalent V, the gap in r²SCAN was from 13% narrower than the measured one to 30% wider, and more often wider."], "values": {"r²SCAN_gap_without_the_coupling_eV": 3.49, "r²SCAN_gap_with_the_coupling_eV": 3.49, "valence_top_at": "near k = (0.46, −0.54, 0.06)", "conduction_bottom_at": "near k = (0.1, 0.48, −0.42)", "valence_spin_splitting_meV": 0, "valence_spin_splitting_coefficient_α_eV_Å": 0, "conduction_spin_splitting_meV": 0, "conduction_spin_splitting_coefficient_α_eV_Å": 0}, "structure": {"cell": {"a": 6.523, "b": 7.744, "c": 9.119, "alpha": 96.2, "beta": 107.21, "gamma": 101.43}, "sites": [["Al", "2i", 0.0372, 0.1926, 0.4924], ["Al", "2i", 0.251, 0.8004, 0.0918], ["Al", "2i", 0.4609, 0.383, 0.7102], ["V", "2i", 0.0029, 0.4963, 0.7553], ["V", "2i", 0.196, 0.1003, 0.8439], ["V", "2i", 0.4832, 0.1997, 0.3751], ["O", "2i", 0.0425, 0.2006, 0.9255], ["O", "2i", 0.0493, 0.0233, 0.6427], ["O", "2i", 0.0493, 0.349, 0.3521], ["O", "2i", 0.1553, 0.3685, 0.6741], ["O", "2i", 0.1594, 0.5977, 0.9319], ["O", "2i", 0.2486, 0.6354, 0.2365], ["O", "2i", 0.2528, 0.7971, 0.5326], ["O", "2i", 0.2578, 0.9351, 0.9343], ["O", "2i", 0.3546, 0.2267, 0.5239], ["O", "2i", 0.3583, 0.0093, 0.2461], ["O", "2i", 0.4563, 0.2428, 0.8612], ["O", "2i", 0.4778, 0.3818, 0.2851]], "relaxed_in": "r²SCAN", "starting_structure": "a calculated one from the Materials Project"}, "ground_state": {"method": "r²SCAN", "program": "dft", "energy_above_hull_meV_per_atom": 0, "magnetic_order": "none"}, "notes_on_the_results": {"notes": ["Without the coupling, neither edge is a threefold level that lies clear of the other bands, so no split-off energy is given."]}, "run_times": {"this_property": ["r²SCAN+SOC single point with band energies (36 atoms, 24 k-points, with a search for the band edges): 26 min on 16 vCPUs (AMD EPYC)."]}}